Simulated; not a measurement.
{"formula": "ZrSnF6", "space_group": "Fm-3m", "property": "Seebeck coefficient against doping and temperature", "of": {"carriers": "holes"}, "method": {"name": "Boltzmann equation at a constant relaxation time, on HSE06's bands with spin–orbit coupling, as our own script fitted them to its levels and r²SCAN's", "program": "The DFT code and BoltzTraP2 26.3.1", "known_error": "In our only tests with gaps over 1 eV in r²SCAN, on three oxides and TiCoSb, whose gaps reach 2.2 eV, it fell short of all 14 measured coefficients, typically by a third."}, "notes": ["BoltzTraP2 interpolated the bands from 41 k-points that symmetry leaves distinct, and misses further points near the edges by about 1 meV.", "Each mass is that of one parabolic band with as many holes and the same conductivity or Seebeck coefficient.", "While one sign of carrier conducts, the coefficient depends on how the relaxation time changes with energy, and not on its length. The second set of values has scattering in proportion to the density of states, which in doped crystals missed measurements by more, nearly always falling short, and sometimes had the wrong sign.", "The highest power factor is sought among the dopings of 10¹⁷ to 10²¹ per cm³ that give the coefficient the carriers' own sign, and leave the Fermi level within 0.5 eV of the gap.", "Doping only moves the Fermi level in the static crystal's bands, which is crude at 10²¹ per cm³. Phonon drag and polarons are left out, and whether the crystal can be so doped or so heated isn't calculated.", "The remaining notes are on the crystal's structure and ground state.", "The gap of a halide in r²SCAN is typically 25 to 35% too narrow, by our tests."], "caution": "The crystal's structure or ground state is in some doubt; see the notes after the results.", "values": {"net_doping_per_cm3": [1e+18, 1e+19, 1e+20, 1e+21], "seebeck_coefficient_microvolt_per_K": {"300 K": [580, 382, 195, 64], "600 K": [676, 478, 284, 116], "900 K": [728, 530, 333, 148]}, "seebeck_coefficient_with_scattering_by_density_of_states_microvolt_per_K": {"300 K": [522, 326, 143, 19], "600 K": [612, 414, 220, 57], "900 K": [666, 468, 272, 95]}, "conductivity_over_relaxation_time_1e18_per_ohm_m_s": {"300 K": [0.034, 0.34, 3.3, 27], "600 K": [0.03, 0.29, 2.9, 24], "900 K": [0.025, 0.25, 2.4, 21]}, "fermi_level_below_the_valence_band_top_eV": {"300 K": [-0.11, -0.05, 0.02, 0.16], "600 K": [-0.28, -0.16, -0.03, 0.14], "900 K": [-0.48, -0.3, -0.11, 0.1]}, "conductivity_mass_in_electron_masses": {"300 K": [0.82, 0.82, 0.84, 1.0], "600 K": [0.95, 0.96, 0.97, 1.2], "900 K": [1.1, 1.1, 1.2, 1.3]}, "seebeck_mass_in_electron_masses": {"300 K": [2.0, 2.0, 2.0, 2.2], "600 K": [2.1, 2.1, 2.1, 2.2], "900 K": [2.0, 2.0, 2.0, 2.0]}, "highest_power_factor_over_relaxation_time_1e10_W_per_m_K2_s": {"300 K": 14, "600 K": 34, "900 K": 48}, "doping_at_that_power_factor_per_cm3": {"300 K": 2e+20, "600 K": 6e+20, "900 K": 7e+20}, "seebeck_coefficient_at_that_power_factor_microvolt_per_K": {"300 K": 138, "600 K": 150, "900 K": 171}, "gap_of_these_bands_eV": 5.5}, "structure": {"cell": {"a": 8.829}, "sites": [["Zr", "4a", 0, 0, 0], ["Sn", "4b", 0.5, 0.5, 0.5], ["F", "24e", 0.2285, 0, 0]], "relaxed_in": "r²SCAN", "starting_structure": "a calculated one from the Open Quantum Materials Database"}, "ground_state": {"method": "r²SCAN", "program": "dft", "energy_above_hull_meV_per_atom": 82, "magnetic_order": "none"}, "notes_on_the_results": {"notes": ["The bands are r²SCAN's, corrected by a fit to HSE06's own levels at 41 k-points. Near the edges the fit misses a point that is left out of it by about 2 meV, on average.", "The bands have a gap of 5.50 eV, against a gap of 4.58 eV in r²SCAN with spin–orbit coupling.", "Within 0.3 eV of their top, the valence bands have maxima at L (4 valleys). Valleys with a barrier of under 15 meV between them count as one.", "The remaining notes are on the crystal's structure and ground state.", "The crystal lies 82 meV per atom above another structure of this formula, a measured one (COD 1567866) in space group P2/c."]}, "run_times": {"this_property": ["r²SCAN+SOC single point with band energies, 4 runs (8 atoms, 4×4×4 k-mesh): from 7 s (bands at 4 k-points) to 12 s (bands at 16 k-points) on 4 vCPUs (Intel Xeon), summing to 37 s.", "r²SCAN+SOC single point with band energies (8 atoms, 4×4×4 k-mesh, bands at 42 k-points): 8 s on 16 vCPUs (Intel Xeon).", "Gaussian-process model of a hybrid's correction to the bands, 3 runs: 1 to 2 s each on 4 vCPUs (AMD EPYC), summing to 5 s.", "HSE06+SOC single point with band energies, 2 runs (8 atoms, 3×3×3 k-mesh, light settings): 62 s (bands at 9 k-points) and 77 s (bands at 28 k-points) on 16 vCPUs (Intel Xeon).", "BoltzTraP2, band interpolation and Boltzmann transport (8 atoms, 6 bands, 41 irreducible k-points): 6 s on 4 vCPUs (AMD EPYC).", "BoltzTraP2, band interpolation and search for valleys (8 atoms, 6 bands, 41 irreducible k-points): 3 s on 4 vCPUs (AMD EPYC).", "Together these used 43 vCPU-minutes."]}}